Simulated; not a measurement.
{"material": "amorphous AlInO₃ on GaN", "family": "amorphous insulators on GaN and silicon carbide", "design": {"channel": "GaN", "host": "Al", "guest": "In", "share": 0.5, "nitrogen": 0}, "what": "one periodic stack of amorphous AlInO₃ and GaN(0001), with two interfaces", "formula": "Al25Ga120In25H18N120O84", "method": "Quenched from the melt with the learned potential PET-MAD, and partly relaxed in r²SCAN with the channel's inner planes held. The barriers use this stack's line-up, HSE06 edges for the channel, and dielectric-dependent PBE0 edges for the vibrating glass. The channel is two mirrored halves, whose backs are capped with hydrogen and face each other across a gap.", "check_against_measurements": {"summary": "Barriers for holes were compared with 18 photoemission values from three groups, mostly of simple oxides on GaN. A change of insulator within one group's values was 0.63 eV off, against 1.03 eV for predicting no change, but among the metal oxides alone it was hardly better than predicting no change. Barriers for electrons failed the same check (1.6 eV off, no better than no change), and oxynitrides, the interface's own dipole and the other properties are unchecked.", "properties": {"barrier for holes": {"bar": "missed, with an error in a change of 0.63 eV, where 0.5 was allowed and predicting no change gives 1.03", "least_change_taken_as_resolved": "0.65 eV"}}, "failed": {"barrier for electrons": "an error in a change of 1.63 eV, against a bar of 0.50 and 1.60 for predicting no change"}}, "known_limit": "Against 12 measured cases on GaN and SiC, ten of this method's conduction edges were within about 0.8 eV, as often high as low. MgO's was about 3 eV too low, and that of an oxide of Al and Ti 1.5 eV too high. So a change in the barrier for electrons between insulators was no better than predicting none.", "caveats": ["By our own rule, a cell is partly crystallised if its cations' strongest Bragg peak is over half a perfect crystal's. Glassy ones have 0.15 to 0.4 of it, and some lie between.", "The hybrid's gaps of these glasses can miss those of real films by about 2 eV either way. Silica's is 9.9 eV against a measured 8.9 (Afanas'ev and Stesmans, 2000), and MgO's barriers on GaN are 2.3 eV for holes and 0.1 for electrons, against a measured 1.2 and 2.8 (Supardan and colleagues, 2019)."], "against_photoemission": "This very pair wasn't compared. In the check's Al₂O₃ on GaN, the insulator's conduction edge over the channel's valence edge is 0.13 eV above the median of 3 series of measurements (whose values span 0.8 eV), and the barrier for holes is within 0.1 eV of the median of 2 series of measurements (whose values span 0.8 eV). In the check's Al₀.₆₄Ti₀.₃₆O₁.₆₈ on GaN, the insulator's conduction edge over the channel's valence edge is 1.55 eV above one group's measured value, and the barrier for holes is 0.66 eV above one group's measured value. This design may miss by another amount.", "quench_ps": 13.8, "partly_crystallised": false, "strongest_bragg_peak_of_the_cations": 0.195, "barriers_ev": {"electrons": -0.377, "holes": 1.473}, "r2scan_gap_at_one_k_point_ev": 2.0, "largest_force_left_ev_angstrom": 0.083, "structure_from_learned_potential": {"lattice_angstrom": [[9.567, 5.524, 0.0], [-9.567, 5.524, 0.0], [0.0, 0.0, 46.902]], "sites_fractional": [["Ga", 0.0029, 0.5027, 0.5969], ["Ga", 0.1704, 0.8384, 0.5983], ["Ga", 0.9989, 0.9977, 0.5979], ["Ga", 0.1668, 0.3327, 0.5977], ["Ga", 0.3331, 0.6669, 0.6005], ["Ga", 0.3324, 0.1679, 0.5974], ["Ga", 0.4963, 0.496, 0.5989], ["Ga", 0.6648, 0.8337, 0.5981], ["Ga", 0.5012, 0.9994, 0.5977], ["Ga", 0.6708, 0.3353, 0.5992], ["Ga", 0.8348, 0.6703, 0.598], ["Ga", 0.8316, 0.1673, 0.5984], ["N", 0.1702, 0.67, 0.5849], ["N", 0.3365, 0.0031, 0.5843], ["N", 0.1648, 0.1646, 0.5838], ["N", 0.3328, 0.501, 0.5848], ["N", 0.4985, 0.8315, 0.5846], ["N", 0.5033, 0.3339, 0.585], ["N", 0.6638, 0.6649, 0.5853], ["N", 0.8311, 0.0009, 0.5845], ["N", 0.667, 0.1677, 0.5845], ["N", 0.8348, 0.5032, 0.5844], ["N", 0.0023, 0.8343, 0.5838], ["N", 0.9993, 0.3327, 0.5846], ["Ga", 0.1679, 0.6674, 0.5433], ["Ga", 0.3337, 0.0003, 0.5429], ["Ga", 0.1663, 0.1661, 0.5427], ["Ga", 0.3335, 0.5007, 0.5434], ["Ga", 0.4995, 0.8325, 0.5432], ["Ga", 0.5009, 0.3337, 0.5433], ["Ga", 0.6662, 0.6662, 0.5434], ["Ga", 0.8331, 0.0003, 0.5431], ["Ga", 0.6668, 0.167, 0.5431], ["Ga", 0.8331, 0.5004, 0.543], ["Ga", 0.0007, 0.8336, 0.5427], ["Ga", 0.9999, 0.3329, 0.543], ["N", 0.0, 0.5, 0.5292], ["N", 0.1667, 0.8333, 0.5292], ["N", 0.0, 0.0, 0.5292], ["N", 0.1667, 0.3333, 0.5292], ["N", 0.3333, 0.6667, 0.5292], ["N", 0.3333, 0.1667, 0.5292], ["N", 0.5, 0.5, 0.5292], ["N", 0.6667, 0.8333, 0.5292], ["N", 0.5, 0.0, 0.5292], ["N", 0.6667, 0.3333, 0.5292], ["N", 0.8333, 0.6667, 0.5292], ["N", 0.8333, 0.1667, 0.5292], ["Ga", 0.0, 0.5, 0.4875], ["Ga", 0.1667, 0.8333, 0.4875], ["Ga", 0.0, 0.0, 0.4875], ["Ga", 0.1667, 0.3333, 0.4875], ["Ga", 0.3333, 0.6667, 0.4875], ["Ga", 0.3333, 0.1667, 0.4875], ["Ga", 0.5, 0.5, 0.4875], ["Ga", 0.6667, 0.8333, 0.4875], ["Ga", 0.5, 0.0, 0.4875], ["Ga", 0.6667, 0.3333, 0.4875], ["Ga", 0.8333, 0.6667, 0.4875], ["Ga", 0.8333, 0.1667, 0.4875], ["N", 0.1667, 0.6667, 0.4738], ["N", 0.3333, 1.0, 0.4738], ["N", 0.1667, 0.1667, 0.4738], ["N", 0.3333, 0.5, 0.4738], ["N", 0.5, 0.8333, 0.4738], ["N", 0.5, 0.3333, 0.4738], ["N", 0.6667, 0.6667, 0.4738], ["N", 0.8333, 1.0, 0.4738], ["N", 0.6667, 0.1667, 0.4738], ["N", 0.8333, 0.5, 0.4738], ["N", 0.0, 0.8333, 0.4738], ["N", 1.0, 0.3333, 0.4738], ["Ga", 0.1667, 0.6667, 0.4321], ["Ga", 0.3333, 1.0, 0.4321], ["Ga", 0.1667, 0.1667, 0.4321], ["Ga", 0.3333, 0.5, 0.4321], ["Ga", 0.5, 0.8333, 0.4321], ["Ga", 0.5, 0.3333, 0.4321], ["Ga", 0.6667, 0.6667, 0.4321], ["Ga", 0.8333, 1.0, 0.4321], ["Ga", 0.6667, 0.1667, 0.4321], ["Ga", 0.8333, 0.5, 0.4321], ["Ga", 0.0, 0.8333, 0.4321], ["Ga", 1.0, 0.3333, 0.4321], ["N", 0.0, 0.5, 0.4184], ["N", 0.1667, 0.8333, 0.4184], ["N", 0.0, 0.0, 0.4184], ["N", 0.1667, 0.3333, 0.4184], ["N", 0.3333, 0.6667, 0.4184], ["N", 0.3333, 0.1667, 0.4184], ["N", 0.5, 0.5, 0.4184], ["N", 0.6667, 0.8333, 0.4184], ["N", 0.5, 0.0, 0.4184], ["N", 0.6667, 0.3333, 0.4184], ["N", 0.8333, 0.6667, 0.4184], ["N", 0.8333, 0.1667, 0.4184], ["Ga", 0.0, 0.5, 0.3767], ["Ga", 0.1667, 0.8333, 0.3767], ["Ga", 0.0, 0.0, 0.3767], ["Ga", 0.1667, 0.3333, 0.3767], ["Ga", 0.3333, 0.6667, 0.3767], ["Ga", 0.3333, 0.1667, 0.3767], ["Ga", 0.5, 0.5, 0.3767], ["Ga", 0.6667, 0.8333, 0.3767], ["Ga", 0.5, 0.0, 0.3767], ["Ga", 0.6667, 0.3333, 0.3767], ["Ga", 0.8333, 0.6667, 0.3767], ["Ga", 0.8333, 0.1667, 0.3767], ["N", 0.1667, 0.6667, 0.3631], ["N", 0.3333, 1.0, 0.3631], ["N", 0.1667, 0.1667, 0.3631], ["N", 0.3333, 0.5, 0.3631], ["N", 0.5, 0.8333, 0.3631], ["N", 0.5, 0.3333, 0.3631], ["N", 0.6667, 0.6667, 0.3631], ["N", 0.8333, 1.0, 0.3631], ["N", 0.6667, 0.1667, 0.3631], ["N", 0.8333, 0.5, 0.3631], ["N", 0.0, 0.8333, 0.3631], ["N", 1.0, 0.3333, 0.3631], ["H", 0.3333, 1.0, 0.3413], ["H", 0.1667, 0.1667, 0.3413], ["H", 0.3333, 0.5, 0.3413], ["H", 0.5, 0.8333, 0.3413], ["H", 0.6667, 0.6667, 0.3413], ["H", 0.6667, 0.1667, 0.3413], ["H", 0.8333, 0.5, 0.3413], ["H", 0.0, 0.8333, 0.3413], ["H", 1.0, 0.3333, 0.3413], ["Ga", 0.9998, 0.4964, 0.9998], ["Ga", 0.1692, 0.8347, 0.0003], ["Ga", 0.0044, 0.0062, 0.004], ["Ga", 0.1649, 0.3376, 0.9998], ["Ga", 0.3422, 0.6696, 0.9966], ["Ga", 0.3453, 0.1614, 0.9996], ["Ga", 0.4911, 0.4914, 0.0003], ["Ga", 0.6716, 0.8378, 0.9986], ["Ga", 0.4955, 0.0153, 0.9995], ["Ga", 0.6682, 0.3398, 0.9983], ["Ga", 0.8352, 0.6693, 0.0019], ["Ga", 0.8339, 0.166, 0.0006], ["N", 0.1704, 0.6657, 0.0109], ["N", 0.3268, 0.9936, 0.0167], ["N", 0.1784, 0.1746, 0.0126], ["N", 0.3327, 0.5044, 0.0142], ["N", 0.5027, 0.8439, 0.0105], ["N", 0.5024, 0.332, 0.0141], ["N", 0.6621, 0.6634, 0.0123], ["N", 0.834, 0.001, 0.0151], ["N", 0.6688, 0.1731, 0.0125], ["N", 0.8356, 0.5018, 0.014], ["N", 0.0025, 0.8351, 0.015], ["N", 0.9982, 0.3325, 0.0149], ["Ga", 0.1677, 0.6663, 0.0541], ["Ga", 0.3324, 0.9993, 0.0567], ["Ga", 0.1698, 0.1692, 0.055], ["Ga", 0.3331, 0.5009, 0.0552], ["Ga", 0.4998, 0.8347, 0.0538], ["Ga", 0.5006, 0.333, 0.0553], ["Ga", 0.6657, 0.6662, 0.0547], ["Ga", 0.8326, 0.0001, 0.056], ["Ga", 0.6669, 0.1679, 0.0547], ["Ga", 0.8334, 0.4993, 0.0553], ["Ga", 0.0009, 0.8333, 0.056], ["Ga", 0.9999, 0.3333, 0.0557], ["N", 0.0, 0.5, 0.069], ["N", 0.1667, 0.8333, 0.069], ["N", 0.0, 0.0, 0.069], ["N", 0.1667, 0.3333, 0.069], ["N", 0.3333, 0.6667, 0.069], ["N", 0.3333, 0.1667, 0.069], ["N", 0.5, 0.5, 0.069], ["N", 0.6667, 0.8333, 0.069], ["N", 0.5, 0.0, 0.069], ["N", 0.6667, 0.3333, 0.069], ["N", 0.8333, 0.6667, 0.069], ["N", 0.8333, 0.1667, 0.069], ["Ga", 0.0, 0.5, 0.1107], ["Ga", 0.1667, 0.8333, 0.1107], ["Ga", 0.0, 0.0, 0.1107], ["Ga", 0.1667, 0.3333, 0.1107], ["Ga", 0.3333, 0.6667, 0.1107], ["Ga", 0.3333, 0.1667, 0.1107], ["Ga", 0.5, 0.5, 0.1107], ["Ga", 0.6667, 0.8333, 0.1107], ["Ga", 0.5, 0.0, 0.1107], ["Ga", 0.6667, 0.3333, 0.1107], ["Ga", 0.8333, 0.6667, 0.1107], ["Ga", 0.8333, 0.1667, 0.1107], ["N", 0.1667, 0.6667, 0.1244], ["N", 0.3333, 1.0, 0.1244], ["N", 0.1667, 0.1667, 0.1244], ["N", 0.3333, 0.5, 0.1244], ["N", 0.5, 0.8333, 0.1244], ["N", 0.5, 0.3333, 0.1244], ["N", 0.6667, 0.6667, 0.1244], ["N", 0.8333, 1.0, 0.1244], ["N", 0.6667, 0.1667, 0.1244], ["N", 0.8333, 0.5, 0.1244], ["N", 0.0, 0.8333, 0.1244], ["N", 1.0, 0.3333, 0.1244], ["Ga", 0.1667, 0.6667, 0.1661], ["Ga", 0.3333, 1.0, 0.1661], ["Ga", 0.1667, 0.1667, 0.1661], ["Ga", 0.3333, 0.5, 0.1661], ["Ga", 0.5, 0.8333, 0.1661], ["Ga", 0.5, 0.3333, 0.1661], ["Ga", 0.6667, 0.6667, 0.1661], ["Ga", 0.8333, 1.0, 0.1661], ["Ga", 0.6667, 0.1667, 0.1661], ["Ga", 0.8333, 0.5, 0.1661], ["Ga", 0.0, 0.8333, 0.1661], ["Ga", 1.0, 0.3333, 0.1661], ["N", 0.0, 0.5, 0.1798], ["N", 0.1667, 0.8333, 0.1798], ["N", 0.0, 0.0, 0.1798], ["N", 0.1667, 0.3333, 0.1798], ["N", 0.3333, 0.6667, 0.1798], ["N", 0.3333, 0.1667, 0.1798], ["N", 0.5, 0.5, 0.1798], ["N", 0.6667, 0.8333, 0.1798], ["N", 0.5, 0.0, 0.1798], ["N", 0.6667, 0.3333, 0.1798], ["N", 0.8333, 0.6667, 0.1798], ["N", 0.8333, 0.1667, 0.1798], ["Ga", 0.0, 0.5, 0.2215], ["Ga", 0.1667, 0.8333, 0.2215], ["Ga", 0.0, 0.0, 0.2215], ["Ga", 0.1667, 0.3333, 0.2215], ["Ga", 0.3333, 0.6667, 0.2215], ["Ga", 0.3333, 0.1667, 0.2215], ["Ga", 0.5, 0.5, 0.2215], ["Ga", 0.6667, 0.8333, 0.2215], ["Ga", 0.5, 0.0, 0.2215], ["Ga", 0.6667, 0.3333, 0.2215], ["Ga", 0.8333, 0.6667, 0.2215], ["Ga", 0.8333, 0.1667, 0.2215], ["N", 0.1667, 0.6667, 0.2351], ["N", 0.3333, 1.0, 0.2351], ["N", 0.1667, 0.1667, 0.2351], ["N", 0.3333, 0.5, 0.2351], ["N", 0.5, 0.8333, 0.2351], ["N", 0.5, 0.3333, 0.2351], ["N", 0.6667, 0.6667, 0.2351], ["N", 0.8333, 1.0, 0.2351], ["N", 0.6667, 0.1667, 0.2351], ["N", 0.8333, 0.5, 0.2351], ["N", 0.0, 0.8333, 0.2351], ["N", 1.0, 0.3333, 0.2351], ["H", 0.3333, 1.0, 0.2569], ["H", 0.1667, 0.1667, 0.2569], ["H", 0.3333, 0.5, 0.2569], ["H", 0.5, 0.8333, 0.2569], ["H", 0.6667, 0.6667, 0.2569], ["H", 0.6667, 0.1667, 0.2569], ["H", 0.8333, 0.5, 0.2569], ["H", 0.0, 0.8333, 0.2569], ["H", 1.0, 0.3333, 0.2569], ["O", 0.8862, 0.4353, 0.8576], ["Al", 0.8217, 0.8343, 0.6555], ["O", 0.9841, 0.7468, 0.8494], ["O", 0.6996, 0.6977, 0.6807], ["O", 0.7375, 0.255, 0.74], ["O", 0.4474, 0.1094, 0.9695], ["In", 0.1451, 0.3485, 0.7137], ["Al", 0.4246, 0.2368, 0.8792], ["In", 0.3059, 0.3065, 0.778], ["O", 0.1763, 0.7105, 0.6877], ["Al", 0.1904, 0.6439, 0.7558], ["Al", 0.2555, 0.6705, 0.8878], ["In", 0.4799, 0.0893, 0.779], ["O", 0.6661, 0.8303, 0.6382], ["O", 0.9557, 0.1621, 0.743], ["In", 0.8467, 0.203, 0.7726], ["Al", 0.8481, 0.5279, 0.9467], ["In", 0.5205, 0.3792, 0.9321], ["O", 0.4628, 0.2136, 0.7344], ["In", 0.9892, 0.7689, 0.7698], ["Al", 0.4847, 0.6576, 0.7619], ["Al", 0.1525, 0.8325, 0.7084], ["Al", 0.3123, 0.1888, 0.7106], ["O", 0.9659, 0.9805, 0.6362], ["O", 0.3464, 0.6653, 0.6394], ["In", 0.6461, 0.9943, 0.6659], ["Al", 0.9601, 0.3237, 0.942], ["O", 0.4691, 0.4648, 0.6384], ["O", 0.6625, 0.6042, 0.8525], ["O", 0.1265, 0.5155, 0.9036], ["O", 0.8896, 0.6881, 0.9633], ["O", 0.1145, 0.0939, 0.84], ["O", 0.5641, 0.1564, 0.6837], ["O", 0.3015, 0.4165, 0.9107], ["In", 0.8891, 0.2583, 0.8406], ["O", 0.8855, 0.558, 0.7526], ["O", 0.2195, 0.3566, 0.8088], ["Al", 0.3438, 0.7488, 0.8171], ["O", 0.1698, 0.3113, 0.6362], ["In", 0.8915, 0.0251, 0.936], ["O", 0.6035, 0.3472, 0.8891], ["O", 0.8061, 0.2899, 0.9147], ["O", 0.3753, 0.0872, 0.8589], ["O", 0.0871, 0.3157, 0.8603], ["Al", 0.7053, 0.112, 0.903], ["Al", 0.581, 0.1315, 0.7208], ["O", 0.0896, 0.4746, 0.7397], ["In", 0.4895, 0.9896, 0.8621], ["Al", 0.8121, 0.6947, 0.8339], ["O", 0.151, 0.7777, 0.7439], ["In", 0.8189, 0.9694, 0.726], ["O", 0.2286, 0.6704, 0.8492], ["Al", 0.8736, 0.3558, 0.6554], ["O", 0.8119, 0.847, 0.8206], ["O", 0.9564, 0.4673, 0.9606], ["In", 0.0306, 0.5895, 0.8291], ["O", 0.1729, 0.2059, 0.6852], ["O", 0.3555, 0.164, 0.7943], ["O", 0.3816, 0.6532, 0.9577], ["O", 0.9868, 0.7826, 0.6932], ["O", 0.3009, 0.5132, 0.6865], ["In", 0.495, 0.5519, 0.8777], ["In", 0.5072, 0.6369, 0.6636], ["O", 0.6587, 0.0169, 0.711], ["O", 0.6516, 0.0678, 0.7917], ["O", 0.6808, 0.4078, 0.9604], ["O", 0.5869, 0.5861, 0.9183], ["O", 0.4222, 0.3184, 0.6848], ["Al", 0.7858, 0.4025, 0.8892], ["O", 0.3622, 0.1846, 0.9149], ["O", 0.9887, 0.8866, 0.9164], ["O", 0.4102, 0.4143, 0.9649], ["Al", 0.3099, 0.3091, 0.656], ["In", 0.6558, 0.8987, 0.8112], ["O", 0.2617, 0.0102, 0.6992], ["In", 0.3457, 0.9978, 0.9302], ["O", 0.4854, 0.4959, 0.7602], ["Al", 0.8009, 0.4582, 0.7841], ["O", 0.3303, 0.1741, 0.6367], ["Al", 0.5011, 0.8513, 0.7257], ["O", 0.7097, 0.8515, 0.9607], ["Al", 0.2047, 0.2805, 0.8416], ["Al", 0.5615, 0.3897, 0.7476], ["O", 0.1813, 0.8493, 0.6374], ["Al", 0.973, 0.0053, 0.8159], ["In", 0.7999, 0.6696, 0.715], ["O", 0.2311, 0.8137, 0.8999], ["O", 0.4992, 0.9902, 0.6369], ["In", 0.0196, 0.7536, 0.892], ["O", 0.7106, 0.3436, 0.6377], ["O", 0.8305, 0.1806, 0.6392], ["O", 0.1781, 0.8674, 0.9602], ["O", 0.8378, 0.9732, 0.6812], ["O", 0.3584, 0.6873, 0.7434], ["O", 0.3574, 0.9204, 0.8113], ["O", 0.1799, 0.6522, 0.794], ["Al", 0.3068, 0.4742, 0.9459], ["O", 0.0062, 0.5028, 0.6362], ["O", 0.8772, 0.829, 0.744], ["In", 0.5675, 0.7648, 0.9278], ["O", 0.1406, 0.3802, 0.9624], ["O", 0.2461, 0.259, 0.7368], ["O", 0.5202, 0.0265, 0.9071], ["O", 0.0633, 0.939, 0.7957], ["O", 0.8626, 0.6151, 0.8052], ["O", 0.9628, 0.315, 0.6854], ["In", 0.0067, 0.6755, 0.6572], ["In", 0.9019, 0.423, 0.7198], ["O", 0.6588, 0.4663, 0.7172], ["O", 0.4619, 0.9781, 0.741], ["In", 0.9966, 0.1567, 0.6604], ["O", 0.8496, 0.4747, 0.6811], ["O", 0.8678, 0.5601, 0.9099], ["O", 0.4636, 0.7964, 0.688], ["O", 0.8482, 0.6992, 0.6369], ["O", 0.6246, 0.3555, 0.7792], ["O", 0.3637, 0.3386, 0.8611], ["O", 0.0051, 0.2277, 0.9168], ["O", 0.5025, 0.838, 0.8418], ["O", 0.8889, 0.3747, 0.8004], ["O", 0.895, 0.1114, 0.8112], ["In", 0.2375, 0.0091, 0.8237], ["Al", 0.1332, 0.3634, 0.8963], ["O", 0.018, 0.0022, 0.9654], ["In", 0.3553, 0.0246, 0.6587], ["O", 0.8503, 0.1684, 0.962], ["In", 0.6215, 0.3719, 0.6748], ["Al", 0.0181, 0.8563, 0.9511], ["O", 0.6193, 0.8055, 0.7436], ["O", 0.4686, 0.7156, 0.796], ["Al", 0.2924, 0.6622, 0.6752], ["O", 0.7109, 0.1356, 0.8648], ["O", 0.7252, 0.9654, 0.9094], ["O", 0.4277, 0.6973, 0.8926]]}, "structure_after_r2scan": {"lattice_angstrom": [[9.567, 5.524, 0.0], [-9.567, 5.524, 0.0], [0.0, 0.0, 46.902]], "sites_fractional": [["Ga", 0.0019, 0.5002, 0.5968], ["Ga", 0.1687, 0.8357, 0.5981], ["Ga", 0.9977, 0.9956, 0.5978], ["Ga", 0.1658, 0.3304, 0.5976], ["Ga", 0.3319, 0.6647, 0.6004], ["Ga", 0.3314, 0.1654, 0.5973], ["Ga", 0.4949, 0.4935, 0.5988], ["Ga", 0.6634, 0.8314, 0.5979], ["Ga", 0.5002, 0.9972, 0.5975], ["Ga", 0.6698, 0.3331, 0.599], ["Ga", 0.8333, 0.668, 0.5978], ["Ga", 0.8303, 0.165, 0.5981], ["N", 0.169, 0.6678, 0.5849], ["N", 0.3352, 0.0007, 0.5844], ["N", 0.1639, 0.1624, 0.5838], ["N", 0.3317, 0.499, 0.5848], ["N", 0.4974, 0.8294, 0.5846], ["N", 0.5022, 0.3318, 0.585], ["N", 0.6625, 0.6628, 0.5853], ["N", 0.8302, 0.9988, 0.5845], ["N", 0.6659, 0.1656, 0.5844], ["N", 0.834, 0.5013, 0.5844], ["N", 0.001, 0.8323, 0.5838], ["N", 0.9985, 0.3306, 0.5846], ["Ga", 0.1678, 0.6673, 0.5432], ["Ga", 0.3336, 0.0002, 0.5429], ["Ga", 0.1661, 0.1659, 0.5427], ["Ga", 0.3333, 0.5005, 0.5433], ["Ga", 0.4993, 0.8324, 0.5431], ["Ga", 0.5008, 0.3335, 0.5432], ["Ga", 0.6659, 0.6659, 0.5433], ["Ga", 0.8329, 0.0001, 0.543], ["Ga", 0.6666, 0.1667, 0.5429], ["Ga", 0.8332, 0.5004, 0.543], ["Ga", 0.0004, 0.8334, 0.5427], ["Ga", 0.9999, 0.3327, 0.5429], ["N", 0.0, 0.5, 0.5292], ["N", 0.1667, 0.8333, 0.5292], ["N", 0.0, 0.0, 0.5292], ["N", 0.1667, 0.3333, 0.5292], ["N", 0.3333, 0.6667, 0.5292], ["N", 0.3333, 0.1667, 0.5292], ["N", 0.5, 0.5, 0.5292], ["N", 0.6667, 0.8333, 0.5292], ["N", 0.5, 0.0, 0.5292], ["N", 0.6667, 0.3333, 0.5292], ["N", 0.8333, 0.6667, 0.5292], ["N", 0.8333, 0.1667, 0.5292], ["Ga", 0.0, 0.5, 0.4875], ["Ga", 0.1667, 0.8333, 0.4875], ["Ga", 0.0, 0.0, 0.4875], ["Ga", 0.1667, 0.3333, 0.4875], ["Ga", 0.3333, 0.6667, 0.4875], ["Ga", 0.3333, 0.1667, 0.4875], ["Ga", 0.5, 0.5, 0.4875], ["Ga", 0.6667, 0.8333, 0.4875], ["Ga", 0.5, 0.0, 0.4875], ["Ga", 0.6667, 0.3333, 0.4875], ["Ga", 0.8333, 0.6667, 0.4875], ["Ga", 0.8333, 0.1667, 0.4875], ["N", 0.1667, 0.6667, 0.4738], ["N", 0.3333, 1.0, 0.4738], ["N", 0.1667, 0.1667, 0.4738], ["N", 0.3333, 0.5, 0.4738], ["N", 0.5, 0.8333, 0.4738], ["N", 0.5, 0.3333, 0.4738], ["N", 0.6667, 0.6667, 0.4738], ["N", 0.8333, 1.0, 0.4738], ["N", 0.6667, 0.1667, 0.4738], ["N", 0.8333, 0.5, 0.4738], ["N", 0.0, 0.8333, 0.4738], ["N", 1.0, 0.3333, 0.4738], ["Ga", 0.1667, 0.6667, 0.4321], ["Ga", 0.3333, 1.0, 0.4321], ["Ga", 0.1667, 0.1667, 0.4321], ["Ga", 0.3333, 0.5, 0.4321], ["Ga", 0.5, 0.8333, 0.4321], ["Ga", 0.5, 0.3333, 0.4321], ["Ga", 0.6667, 0.6667, 0.4321], ["Ga", 0.8333, 1.0, 0.4321], ["Ga", 0.6667, 0.1667, 0.4321], ["Ga", 0.8333, 0.5, 0.4321], ["Ga", 0.0, 0.8333, 0.4321], ["Ga", 1.0, 0.3333, 0.4321], ["N", 0.0, 0.5, 0.4184], ["N", 0.1667, 0.8333, 0.4184], ["N", 0.0, 0.0, 0.4184], ["N", 0.1667, 0.3333, 0.4184], ["N", 0.3333, 0.6667, 0.4184], ["N", 0.3333, 0.1667, 0.4184], ["N", 0.5, 0.5, 0.4184], ["N", 0.6667, 0.8333, 0.4184], ["N", 0.5, 0.0, 0.4184], ["N", 0.6667, 0.3333, 0.4184], ["N", 0.8333, 0.6667, 0.4184], ["N", 0.8333, 0.1667, 0.4184], ["Ga", 0.0, 0.5, 0.3767], ["Ga", 0.1667, 0.8333, 0.3767], ["Ga", 0.0, 0.0, 0.3767], ["Ga", 0.1667, 0.3333, 0.3767], ["Ga", 0.3333, 0.6667, 0.3767], ["Ga", 0.3333, 0.1667, 0.3767], ["Ga", 0.5, 0.5, 0.3767], ["Ga", 0.6667, 0.8333, 0.3767], ["Ga", 0.5, 0.0, 0.3767], ["Ga", 0.6667, 0.3333, 0.3767], ["Ga", 0.8333, 0.6667, 0.3767], ["Ga", 0.8333, 0.1667, 0.3767], ["N", 0.1667, 0.6667, 0.3631], ["N", 0.3333, 1.0, 0.3631], ["N", 0.1667, 0.1667, 0.3631], ["N", 0.3333, 0.5, 0.3631], ["N", 0.5, 0.8333, 0.3631], ["N", 0.5, 0.3333, 0.3631], ["N", 0.6667, 0.6667, 0.3631], ["N", 0.8333, 1.0, 0.3631], ["N", 0.6667, 0.1667, 0.3631], ["N", 0.8333, 0.5, 0.3631], ["N", 0.0, 0.8333, 0.3631], ["N", 1.0, 0.3333, 0.3631], ["H", 0.3333, 1.0, 0.3413], ["H", 0.1667, 0.1667, 0.3413], ["H", 0.3333, 0.5, 0.3413], ["H", 0.5, 0.8333, 0.3413], ["H", 0.6667, 0.6667, 0.3413], ["H", 0.6667, 0.1667, 0.3413], ["H", 0.8333, 0.5, 0.3413], ["H", 0.0, 0.8333, 0.3413], ["H", 1.0, 0.3333, 0.3413], ["Ga", 0.9994, 0.4962, 0.9999], ["Ga", 0.1695, 0.8349, 0.0004], ["Ga", 0.0042, 0.0063, 0.004], ["Ga", 0.1646, 0.3378, 0.9998], ["Ga", 0.342, 0.6698, 0.9967], ["Ga", 0.3446, 0.1615, 0.9998], ["Ga", 0.4907, 0.4912, 0.0002], ["Ga", 0.6711, 0.8378, 0.9985], ["Ga", 0.4952, 0.0158, 0.9997], ["Ga", 0.6675, 0.34, 0.9983], ["Ga", 0.8352, 0.6695, 0.002], ["Ga", 0.8336, 0.1657, 0.0008], ["N", 0.1702, 0.6657, 0.0109], ["N", 0.3266, 0.994, 0.0168], ["N", 0.1781, 0.1749, 0.0125], ["N", 0.3326, 0.5042, 0.0141], ["N", 0.5026, 0.844, 0.0106], ["N", 0.5019, 0.3321, 0.0141], ["N", 0.6621, 0.6635, 0.0122], ["N", 0.8339, 0.0007, 0.015], ["N", 0.6687, 0.1735, 0.0126], ["N", 0.8354, 0.502, 0.014], ["N", 0.0028, 0.8354, 0.0149], ["N", 0.9983, 0.3325, 0.0149], ["Ga", 0.1678, 0.6664, 0.0542], ["Ga", 0.3324, 0.9993, 0.0569], ["Ga", 0.1699, 0.1693, 0.0549], ["Ga", 0.3329, 0.5008, 0.0552], ["Ga", 0.4999, 0.8349, 0.0539], ["Ga", 0.5006, 0.3331, 0.0554], ["Ga", 0.6655, 0.6661, 0.0547], ["Ga", 0.8326, 1.0, 0.056], ["Ga", 0.667, 0.1681, 0.0548], ["Ga", 0.8333, 0.4994, 0.0553], ["Ga", 0.0009, 0.8333, 0.0561], ["Ga", 0.9999, 0.3333, 0.0557], ["N", 0.0, 0.5, 0.069], ["N", 0.1667, 0.8333, 0.069], ["N", 0.0, 0.0, 0.069], ["N", 0.1667, 0.3333, 0.069], ["N", 0.3333, 0.6667, 0.069], ["N", 0.3333, 0.1667, 0.069], ["N", 0.5, 0.5, 0.069], ["N", 0.6667, 0.8333, 0.069], ["N", 0.5, 0.0, 0.069], ["N", 0.6667, 0.3333, 0.069], ["N", 0.8333, 0.6667, 0.069], ["N", 0.8333, 0.1667, 0.069], ["Ga", 0.0, 0.5, 0.1107], ["Ga", 0.1667, 0.8333, 0.1107], ["Ga", 0.0, 0.0, 0.1107], ["Ga", 0.1667, 0.3333, 0.1107], ["Ga", 0.3333, 0.6667, 0.1107], ["Ga", 0.3333, 0.1667, 0.1107], ["Ga", 0.5, 0.5, 0.1107], ["Ga", 0.6667, 0.8333, 0.1107], ["Ga", 0.5, 0.0, 0.1107], ["Ga", 0.6667, 0.3333, 0.1107], ["Ga", 0.8333, 0.6667, 0.1107], ["Ga", 0.8333, 0.1667, 0.1107], ["N", 0.1667, 0.6667, 0.1244], ["N", 0.3333, 1.0, 0.1244], ["N", 0.1667, 0.1667, 0.1244], ["N", 0.3333, 0.5, 0.1244], ["N", 0.5, 0.8333, 0.1244], ["N", 0.5, 0.3333, 0.1244], ["N", 0.6667, 0.6667, 0.1244], ["N", 0.8333, 1.0, 0.1244], ["N", 0.6667, 0.1667, 0.1244], ["N", 0.8333, 0.5, 0.1244], ["N", 0.0, 0.8333, 0.1244], ["N", 1.0, 0.3333, 0.1244], ["Ga", 0.1667, 0.6667, 0.1661], ["Ga", 0.3333, 1.0, 0.1661], ["Ga", 0.1667, 0.1667, 0.1661], ["Ga", 0.3333, 0.5, 0.1661], ["Ga", 0.5, 0.8333, 0.1661], ["Ga", 0.5, 0.3333, 0.1661], ["Ga", 0.6667, 0.6667, 0.1661], ["Ga", 0.8333, 1.0, 0.1661], ["Ga", 0.6667, 0.1667, 0.1661], ["Ga", 0.8333, 0.5, 0.1661], ["Ga", 0.0, 0.8333, 0.1661], ["Ga", 1.0, 0.3333, 0.1661], ["N", 0.0, 0.5, 0.1798], ["N", 0.1667, 0.8333, 0.1798], ["N", 0.0, 0.0, 0.1798], ["N", 0.1667, 0.3333, 0.1798], ["N", 0.3333, 0.6667, 0.1798], ["N", 0.3333, 0.1667, 0.1798], ["N", 0.5, 0.5, 0.1798], ["N", 0.6667, 0.8333, 0.1798], ["N", 0.5, 0.0, 0.1798], ["N", 0.6667, 0.3333, 0.1798], ["N", 0.8333, 0.6667, 0.1798], ["N", 0.8333, 0.1667, 0.1798], ["Ga", 0.0, 0.5, 0.2215], ["Ga", 0.1667, 0.8333, 0.2215], ["Ga", 0.0, 0.0, 0.2215], ["Ga", 0.1667, 0.3333, 0.2215], ["Ga", 0.3333, 0.6667, 0.2215], ["Ga", 0.3333, 0.1667, 0.2215], ["Ga", 0.5, 0.5, 0.2215], ["Ga", 0.6667, 0.8333, 0.2215], ["Ga", 0.5, 0.0, 0.2215], ["Ga", 0.6667, 0.3333, 0.2215], ["Ga", 0.8333, 0.6667, 0.2215], ["Ga", 0.8333, 0.1667, 0.2215], ["N", 0.1667, 0.6667, 0.2351], ["N", 0.3333, 1.0, 0.2351], ["N", 0.1667, 0.1667, 0.2351], ["N", 0.3333, 0.5, 0.2351], ["N", 0.5, 0.8333, 0.2351], ["N", 0.5, 0.3333, 0.2351], ["N", 0.6667, 0.6667, 0.2351], ["N", 0.8333, 1.0, 0.2351], ["N", 0.6667, 0.1667, 0.2351], ["N", 0.8333, 0.5, 0.2351], ["N", 0.0, 0.8333, 0.2351], ["N", 1.0, 0.3333, 0.2351], ["H", 0.3333, 1.0, 0.2569], ["H", 0.1667, 0.1667, 0.2569], ["H", 0.3333, 0.5, 0.2569], ["H", 0.5, 0.8333, 0.2569], ["H", 0.6667, 0.6667, 0.2569], ["H", 0.6667, 0.1667, 0.2569], ["H", 0.8333, 0.5, 0.2569], ["H", 0.0, 0.8333, 0.2569], ["H", 1.0, 0.3333, 0.2569], ["O", 0.882, 0.4305, 0.8579], ["Al", 0.8172, 0.8295, 0.6554], ["O", 0.9727, 0.7399, 0.8498], ["O", 0.6946, 0.6926, 0.6807], ["O", 0.7328, 0.2484, 0.74], ["O", 0.446, 0.11, 0.9696], ["In", 0.139, 0.342, 0.7139], ["Al", 0.4242, 0.2357, 0.8787], ["In", 0.3039, 0.303, 0.778], ["O", 0.1722, 0.706, 0.6877], ["Al", 0.1835, 0.6379, 0.7557], ["Al", 0.2494, 0.6695, 0.8876], ["In", 0.4746, 0.0831, 0.779], ["O", 0.6624, 0.8261, 0.638], ["O", 0.951, 0.1582, 0.7428], ["In", 0.844, 0.2, 0.7728], ["Al", 0.8478, 0.5267, 0.9469], ["In", 0.5213, 0.3812, 0.9316], ["O", 0.4585, 0.2084, 0.734], ["In", 0.9845, 0.7648, 0.77], ["Al", 0.4778, 0.6515, 0.7619], ["Al", 0.148, 0.8277, 0.7084], ["Al", 0.3077, 0.184, 0.7105], ["O", 0.9625, 0.9758, 0.6362], ["O", 0.3424, 0.6599, 0.6394], ["In", 0.6422, 0.9891, 0.6658], ["Al", 0.9602, 0.3224, 0.9424], ["O", 0.4655, 0.4601, 0.6383], ["O", 0.6492, 0.6011, 0.8516], ["O", 0.1203, 0.5145, 0.9031], ["O", 0.8903, 0.6873, 0.9633], ["O", 0.1102, 0.0898, 0.8403], ["O", 0.5601, 0.1516, 0.6837], ["O", 0.2985, 0.4201, 0.9102], ["In", 0.8828, 0.2529, 0.8409], ["O", 0.8809, 0.5531, 0.7531], ["O", 0.2161, 0.3521, 0.8088], ["Al", 0.3349, 0.7442, 0.8167], ["O", 0.1671, 0.3056, 0.6361], ["In", 0.8916, 0.0237, 0.9359], ["O", 0.6025, 0.3461, 0.8892], ["O", 0.8048, 0.2886, 0.9151], ["O", 0.3767, 0.0842, 0.8589], ["O", 0.0836, 0.3133, 0.8602], ["Al", 0.7043, 0.1105, 0.9037], ["Al", 0.5765, 0.1258, 0.7207], ["O", 0.0833, 0.4687, 0.7397], ["In", 0.483, 0.9792, 0.8647], ["Al", 0.8021, 0.6899, 0.8339], ["O", 0.1453, 0.7721, 0.7439], ["In", 0.8134, 0.9649, 0.726], ["O", 0.2209, 0.6674, 0.849], ["Al", 0.8702, 0.3513, 0.6553], ["O", 0.8052, 0.8443, 0.8207], ["O", 0.9559, 0.4661, 0.9607], ["In", 0.0223, 0.5845, 0.829], ["O", 0.1694, 0.2005, 0.6852], ["O", 0.3507, 0.1589, 0.7943], ["O", 0.3798, 0.6541, 0.9576], ["O", 0.9822, 0.7769, 0.6933], ["O", 0.2947, 0.5072, 0.6869], ["In", 0.4852, 0.5505, 0.8776], ["In", 0.502, 0.6311, 0.6636], ["O", 0.6535, 0.0103, 0.7108], ["O", 0.6474, 0.062, 0.7912], ["O", 0.68, 0.4073, 0.9603], ["O", 0.5826, 0.5875, 0.9176], ["O", 0.4188, 0.3144, 0.6849], ["Al", 0.7843, 0.4005, 0.8897], ["O", 0.3623, 0.1852, 0.9145], ["O", 0.9888, 0.8866, 0.9165], ["O", 0.412, 0.4175, 0.9644], ["Al", 0.3066, 0.3032, 0.6559], ["In", 0.647, 0.8918, 0.8109], ["O", 0.2576, 0.0051, 0.6992], ["In", 0.3444, 0.9997, 0.9307], ["O", 0.4815, 0.4913, 0.7596], ["Al", 0.7943, 0.4537, 0.7844], ["O", 0.3283, 0.1694, 0.6367], ["Al", 0.4958, 0.8453, 0.7257], ["O", 0.707, 0.8521, 0.9605], ["Al", 0.2002, 0.2763, 0.8416], ["Al", 0.5573, 0.3842, 0.7472], ["O", 0.1771, 0.8445, 0.6373], ["Al", 0.9679, 0.0012, 0.8163], ["In", 0.7946, 0.6658, 0.715], ["O", 0.2289, 0.8154, 0.8991], ["O", 0.4967, 0.9866, 0.6368], ["In", 0.0161, 0.752, 0.8919], ["O", 0.7076, 0.3395, 0.6376], ["O", 0.8281, 0.1768, 0.6389], ["O", 0.1779, 0.867, 0.9602], ["O", 0.8343, 0.9679, 0.6813], ["O", 0.352, 0.6815, 0.7434], ["O", 0.3451, 0.912, 0.8094], ["O", 0.1709, 0.6438, 0.7939], ["Al", 0.3068, 0.4755, 0.9457], ["O", 0.0034, 0.4983, 0.6361], ["O", 0.8734, 0.8257, 0.744], ["In", 0.5651, 0.767, 0.9275], ["O", 0.1408, 0.3799, 0.9622], ["O", 0.2413, 0.2533, 0.737], ["O", 0.5191, 0.02, 0.9092], ["O", 0.0571, 0.9327, 0.7963], ["O", 0.8527, 0.6096, 0.8055], ["O", 0.9577, 0.3091, 0.6854], ["In", 0.0026, 0.6706, 0.6571], ["In", 0.8953, 0.4181, 0.7199], ["O", 0.6576, 0.4607, 0.717], ["O", 0.4569, 0.9724, 0.741], ["In", 0.993, 0.1518, 0.6603], ["O", 0.8464, 0.4697, 0.6809], ["O", 0.8659, 0.5587, 0.9101], ["O", 0.4583, 0.7901, 0.6881], ["O", 0.8444, 0.6949, 0.6369], ["O", 0.6186, 0.3507, 0.7791], ["O", 0.3593, 0.3346, 0.861], ["O", 0.0048, 0.2275, 0.9168], ["O", 0.4936, 0.8357, 0.8412], ["O", 0.882, 0.3704, 0.8008], ["O", 0.8942, 0.1108, 0.8114], ["In", 0.2346, 0.0062, 0.824], ["Al", 0.1293, 0.3636, 0.896], ["O", 0.0169, 0.0006, 0.9654], ["In", 0.3509, 0.0183, 0.6587], ["O", 0.8511, 0.167, 0.9623], ["In", 0.6174, 0.367, 0.6744], ["Al", 0.0179, 0.8556, 0.9512], ["O", 0.6134, 0.7996, 0.7439], ["O", 0.4598, 0.709, 0.796], ["Al", 0.2873, 0.6562, 0.6752], ["O", 0.7046, 0.1316, 0.8656], ["O", 0.7268, 0.9649, 0.9088], ["O", 0.4232, 0.7016, 0.8924]]}, "definitions": "The barrier for holes is the channel's valence edge less the insulator's, and that for electrons is the insulator's conduction edge less the channel's. By our own rule, the glass's valence edge passes over one filled level for every 20 anions, which in oxides usually puts it 0.2 to 0.7 eV under the highest, and with nitrogen can put it further. Its conduction edge passes over up to as many empty levels that are spread over fewer than ten atoms.", "run_times": ["r²SCAN and HSE06 on the channel's crystal (4 atoms): 11 s on 16 vCPUs (Intel Xeon).", "melt, quench and vibrations of the glass with PET-MAD, 6 runs (120 atoms): 2,174 to 2,295 s each on 4 vCPUs (AMD EPYC).", "r²SCAN relaxation of the glass in the DFT code, 6 runs (120 atoms): 170 to 419 s each on 16 vCPUs (AMD EPYC).", "levels of the glass in the DFT code, once with HSE06 and twice with dielectric-dependent PBE0, 6 runs (120 atoms): 229 to 1,164 s each on 16 vCPUs (AMD EPYC, Intel Xeon).", "melt and quench of the insulator on the channel with PET-MAD, 10 runs (302 atoms): 689 to 1,858 s each on 16 vCPUs (AMD EPYC, Intel Xeon).", "r²SCAN relaxation of the stack in the DFT code, 10 runs (392 atoms): 281 to 630 s each on 16 vCPUs (AMD EPYC, Intel Xeon)."]}